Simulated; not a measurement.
{"material": "amorphous SiO₂/largely crystalline HfO₂ with an oxide layer of Ra, at 3.6×10¹⁴ cations/cm²", "family": "thinner and thicker dipole layers between amorphous silica and largely crystalline hafnia", "design": {"dopant": "Ra", "codopant": null, "share": 50, "cations": 4}, "added_cations_1e14_per_cm2": {"Ra": 3.63}, "method": "Learned potentials made this structure. NEP89 quenched the two films, and PET-MAD relaxed them, and then, with every mass set to 25 u, melted the middle of the stack at 5000 K, held it at 3200 K for 4.5 ps, cooled it to 1400 K in 9 ps and then to 100 K, and relaxed it. r²SCAN at 500 eV (PAW, Γ point, dipole correction) then relaxed it for up to 12 steps, towards 0.12 eV/Å. Atoms tagged 0 stayed where the potentials put them, and those tagged 2 moved as one body. The undoped stacks' and crystalline oxides' values were calculated beforehand in the DFT code, with the same PAW files. A threshold shift is the vacuum step of a blank, which is the same stack with a layer of HfO₂, less this stack's. The blank's layer has as many cations as this one. What HSE06 adds to the blank is taken from a blank with eight. No cell was tested for whether bonds still join the silica to the hafnia.", "check_against_measurements": "At this dose the method failed its check. With La, Al and Y, mean shifts from the blank were 0.165 V off, where predicting no shift gives 0.166, though the three came out in the measured order. From the stack with no layer, which wasn't the check's zero, they were 0.05 V off. The measured values were interpolated or scaled from other doses, and the other elements and quantities are unchecked at this one. No measured shift was compared for Ra.", "limits": "There is no silicon channel, gate metal or fixed charge, and the layer was put at the interface by hand. The potentials have no explicit long-range electrostatics. PET-MAD's energies favour large dipoles more than r²SCAN's do, so it probably exaggerates differences between layers. The slab's free faces can set its gap. The melt's height is fixed by an assumed volume for each oxide, which the added thickness mostly repeats.", "note": "This is one small glass. Its step scatters from glass to glass by 0.6 to 1.2 V, depending on the layer, so only the mean of many is a prediction. A state's shares are as the DFT code divides it among the atoms, and another division would give other shares.", "zero_of_the_shifts": "The blank only adds HfO₂ to HfO₂, which should shift nothing, yet its vacuum step lies 0.21 ± 0.05 V from that of the stack with no layer, for an unknown cause. So the zero of these shifts is unsure by about that much, and those from the blank were mostly more negative than the measured ones.", "threshold_shift_of_all_cells_V": {"mean": -0.875, "standard_error": 0.082, "cells": 128, "mean_from_the_stack_with_no_layer": -0.662}, "r2SCAN": {"vacuum_step_hafnia_less_silica_eV": -1.218, "slab_gap_eV": 3.578, "highest_filled_state_shares": {"O": 0.91, "Si": 0.04, "Hf": 0.0, "Ra": 0.04}, "lowest_empty_state_shares": {"O": 0.47, "Si": 0.0, "Hf": 0.51, "Ra": 0.01}, "threshold_shift_V": -0.137, "largest_force_left_eV_per_angstrom": 0.109, "dopants": {"Ra": {"effective_coordination_number": 5.51, "oxygen_bond_angstrom": 2.741, "share_of_its_oxygens_on_Si": 0.43, "share_of_its_oxygens_on_Hf": 0.62}}, "Si_O_Si_bridges": 45, "oxygens_on_one_Si": 6, "O_O_bonds": 0}, "structure_from_the_learned_potentials": {"cell_angstrom": [10.5, 10.5, 29.0], "elements": "O O O O O O Si Si O Si Si O Si Si O O O Si O O O O O Si O Si O O O O O O Si O O Si Si Si O Si O O O O Si O O O Si O O Si Si Si O Si O O O Si O Si O O O Si O O O Si O O O Hf O Hf O O Hf O O O O O Hf Hf O O O O O O Hf O Hf O O O O Hf O O O O O O Hf Hf Hf Hf O O Hf O O O Hf Hf O O O Hf O O O Hf Hf Hf O Hf O O O Hf Hf O O Hf O O O O O Hf O O O O Ra Ra Ra Ra", "tags": "01001011010111000000111110000110010111011001010100001110001000111111111121122112221212221211211211112221111212112222212221212222212112111211211111111111", "positions_angstrom": [[6.141, 8.973, 7.7], [0.097, 2.457, 15.274], [9.391, 1.949, 9.46], [10.166, 5.298, 6.654], [1.006, 7.601, 10.174], [6.963, 2.756, 8.812], [8.357, 3.208, 9.56], [3.467, 10.225, 13.191], [1.742, 6.793, 5.882], [4.836, 8.815, 10.769], [8.683, 5.002, 7.26], [8.603, 0.359, 11.442], [9.214, 4.651, 11.928], [5.03, 3.572, 12.293], [5.403, 3.307, 6.855], [3.148, 7.397, 8.059], [1.824, 9.548, 8.383], [3.17, 6.574, 6.654], [3.683, 3.306, 8.832], [4.172, 9.455, 9.449], [6.264, 9.467, 11.099], [4.632, 4.117, 13.728], [9.737, 3.894, 13.282], [2.824, 3.628, 10.185], [4.722, 7.197, 10.571], [0.199, 6.823, 6.404], [8.494, 9.266, 6.976], [4.538, 7.1, 5.926], [6.724, 8.22, 5.405], [1.587, 2.591, 10.515], [1.789, 3.111, 13.308], [7.877, 6.436, 7.039], [0.592, 8.653, 8.97], [2.36, 5.183, 10.329], [10.077, 9.801, 9.453], [9.031, 0.425, 9.896], [1.202, 6.204, 11.031], [7.577, 9.764, 12.026], [7.638, 0.006, 9.214], [7.503, 7.025, 12.114], [7.081, 10.444, 13.414], [3.407, 5.007, 6.906], [8.854, 4.558, 8.834], [10.368, 5.238, 10.983], [5.357, 8.448, 6.343], [8.483, 5.861, 12.704], [4.016, 9.436, 6.685], [3.718, 3.094, 11.452], [8.147, 7.855, 6.194], [7.968, 3.675, 6.575], [6.979, 1.038, 6.867], [7.304, 10.127, 7.688], [1.721, 2.005, 12.028], [5.72, 5.945, 10.216], [5.981, 2.238, 12.453], [4.506, 4.257, 7.821], [0.11, 7.644, 7.806], [5.345, 5.358, 8.735], [8.416, 8.385, 12.121], [3.329, 9.028, 8.134], [9.567, 7.525, 5.426], [6.842, 2.643, 7.203], [8.25, 3.638, 11.12], [6.61, 1.96, 15.048], [3.973, 9.107, 12.142], [6.163, 1.229, 13.708], [1.518, 6.52, 12.559], [5.095, 0.565, 17.331], [7.197, 6.557, 10.528], [0.211, 2.69, 13.714], [2.797, 9.558, 14.487], [2.681, 0.748, 12.262], [10.331, 3.588, 23.593], [4.088, 9.786, 16.102], [10.324, 10.47, 19.951], [10.329, 10.278, 22.068], [5.08, 9.16, 21.781], [8.554, 3.775, 17.134], [5.011, 0.967, 19.35], [5.079, 6.438, 21.582], [5.08, 3.908, 21.772], [6.827, 3.588, 23.591], [3.27, 4.808, 19.984], [8.579, 9.163, 21.775], [5.087, 4.32, 19.094], [6.829, 5.026, 22.062], [10.332, 6.394, 23.533], [10.327, 1.144, 23.545], [2.774, 5.886, 15.786], [1.578, 9.158, 21.776], [9.622, 2.538, 19.195], [4.81, 6.122, 18.253], [1.578, 7.686, 23.165], [5.539, 3.743, 17.211], [3.371, 6.987, 17.252], [8.58, 3.913, 21.779], [9.397, 8.328, 15.556], [4.808, 8.041, 16.078], [0.382, 8.581, 18.354], [8.468, 0.742, 19.409], [5.087, 1.187, 21.584], [8.579, 6.44, 21.579], [3.326, 8.834, 23.595], [1.13, 3.886, 17.631], [8.682, 1.064, 17.209], [1.585, 1.707, 18.686], [8.742, 4.391, 19.056], [1.579, 2.439, 23.17], [9.627, 9.503, 16.98], [5.079, 7.687, 23.168], [9.184, 6.298, 18.51], [0.08, 4.836, 19.989], [10.332, 5.024, 22.062], [3.33, 6.391, 23.537], [1.584, 6.435, 21.579], [10.328, 8.835, 23.592], [3.329, 10.272, 22.067], [7.045, 2.467, 16.912], [6.829, 6.394, 23.536], [6.83, 8.836, 23.594], [8.58, 1.193, 21.584], [1.787, 3.535, 19.482], [1.581, 3.906, 21.775], [1.854, 6.414, 18.411], [3.331, 3.585, 23.592], [3.33, 5.024, 22.062], [8.578, 7.69, 23.164], [5.081, 2.44, 23.166], [3.332, 1.143, 23.536], [10.495, 2.21, 17.287], [1.575, 1.186, 21.587], [6.665, 10.38, 20.014], [3.92, 2.626, 19.163], [6.83, 10.278, 22.069], [0.361, 6.889, 19.419], [4.663, 0.54, 14.066], [3.41, 10.303, 19.867], [8.58, 2.44, 23.17], [0.721, 0.288, 16.978], [8.303, 9.427, 18.417], [6.834, 1.146, 23.544], [6.821, 2.208, 18.968], [6.919, 4.898, 19.85], [1.594, 10.236, 18.865], [6.25, 7.25, 13.008], [5.566, 4.754, 11.314], [2.885, 9.076, 17.498], [0.221, 1.525, 12.57], [0.047, 6.255, 14.918], [3.949, 6.671, 13.537], [3.306, 3.272, 15.731], [6.704, 7.719, 19.248]]}, "structure_after_r2SCAN": {"cell_angstrom": [10.5, 10.5, 29.0], "elements": "O O O O O O Si Si O Si Si O Si Si O O O Si O O O O O Si O Si O O O O O O Si O O Si Si Si O Si O O O O Si O O O Si O O Si Si Si O Si O O O Si O Si O O O Si O O O Si O O O Hf O Hf O O Hf O O O O O Hf Hf O O O O O O Hf O Hf O O O O Hf O O O O O O Hf Hf Hf Hf O O Hf O O O Hf Hf O O O Hf O O O Hf Hf Hf O Hf O O O Hf Hf O O Hf O O O O O Hf O O O O Ra Ra Ra Ra", "tags": "01001011010111000000111110000110010111011001010100001110001000111111111121122112221212221211211211112221111212112222212221212222212112111211211111111111", "positions_angstrom": [[6.141, 8.973, 7.7], [0.068, 2.452, 15.277], [9.391, 1.949, 9.46], [10.166, 5.298, 6.654], [0.993, 7.596, 10.164], [6.963, 2.756, 8.812], [8.355, 3.206, 9.563], [3.392, 10.216, 13.164], [1.742, 6.793, 5.882], [4.807, 8.808, 10.787], [8.683, 5.002, 7.26], [8.566, 0.396, 11.437], [9.201, 4.657, 11.921], [4.985, 3.57, 12.308], [5.403, 3.307, 6.855], [3.148, 7.397, 8.059], [1.824, 9.548, 8.383], [3.17, 6.574, 6.654], [3.683, 3.306, 8.832], [4.172, 9.455, 9.449], [6.216, 9.514, 11.087], [4.603, 4.075, 13.751], [9.694, 3.903, 13.291], [2.795, 3.63, 10.167], [4.706, 7.195, 10.566], [0.199, 6.823, 6.404], [8.494, 9.266, 6.976], [4.538, 7.1, 5.926], [6.724, 8.22, 5.405], [1.554, 2.596, 10.496], [1.734, 3.12, 13.297], [7.877, 6.436, 7.039], [0.592, 8.653, 8.97], [2.326, 5.184, 10.251], [10.077, 9.801, 9.453], [9.029, 0.425, 9.902], [1.201, 6.19, 11.008], [7.537, 9.787, 12.01], [7.638, 0.006, 9.214], [7.506, 7.055, 12.049], [7.038, 10.459, 13.403], [3.407, 5.007, 6.906], [8.854, 4.558, 8.834], [10.367, 5.216, 10.975], [5.357, 8.448, 6.343], [8.476, 5.893, 12.655], [4.016, 9.436, 6.685], [3.663, 3.124, 11.456], [8.147, 7.855, 6.194], [7.968, 3.675, 6.575], [6.979, 1.038, 6.867], [7.304, 10.127, 7.688], [1.678, 2.022, 12.016], [5.696, 5.937, 10.23], [5.915, 2.214, 12.436], [4.506, 4.257, 7.821], [0.11, 7.644, 7.806], [5.345, 5.358, 8.735], [8.407, 8.422, 12.02], [3.329, 9.028, 8.134], [9.567, 7.525, 5.426], [6.842, 2.643, 7.203], [8.236, 3.639, 11.118], [6.477, 1.94, 15.059], [3.911, 9.096, 12.131], [6.071, 1.213, 13.703], [1.534, 6.496, 12.525], [4.819, 0.604, 17.335], [7.183, 6.548, 10.483], [0.163, 2.689, 13.712], [2.666, 9.574, 14.448], [2.633, 0.758, 12.23], [10.022, 3.51, 23.627], [3.851, 9.779, 16.133], [10.032, 10.39, 19.991], [10.02, 10.201, 22.101], [4.771, 9.082, 21.814], [8.29, 3.678, 17.193], [4.724, 0.898, 19.378], [4.77, 6.36, 21.615], [4.771, 3.831, 21.805], [6.518, 3.511, 23.624], [2.941, 4.74, 20.024], [8.27, 9.086, 21.808], [4.787, 4.284, 19.15], [6.52, 4.949, 22.095], [10.023, 6.317, 23.566], [10.018, 1.067, 23.578], [2.583, 5.914, 15.832], [1.269, 9.081, 21.81], [9.381, 2.454, 19.228], [4.528, 6.078, 18.336], [1.27, 7.608, 23.198], [5.281, 3.684, 17.296], [3.14, 6.986, 17.299], [8.271, 3.836, 21.812], [9.121, 8.282, 15.559], [4.633, 8.077, 16.195], [0.065, 8.5, 18.392], [8.172, 0.653, 19.423], [4.778, 1.11, 21.617], [8.27, 6.363, 21.612], [3.017, 8.757, 23.629], [0.871, 3.824, 17.709], [8.418, 1.011, 17.227], [1.329, 1.606, 18.672], [8.459, 4.305, 19.092], [1.27, 2.362, 23.203], [9.31, 9.435, 16.993], [4.77, 7.61, 23.201], [8.892, 6.201, 18.569], [-0.202, 4.754, 20.032], [10.022, 4.947, 22.095], [3.021, 6.314, 23.57], [1.275, 6.358, 21.612], [10.019, 8.758, 23.625], [3.02, 10.195, 22.1], [6.762, 2.395, 16.959], [6.52, 6.317, 23.569], [6.521, 8.759, 23.627], [8.271, 1.115, 21.617], [1.498, 3.406, 19.537], [1.272, 3.828, 21.808], [1.621, 6.41, 18.448], [3.022, 3.508, 23.626], [3.021, 4.947, 22.096], [8.27, 7.613, 23.197], [4.772, 2.363, 23.199], [3.023, 1.066, 23.57], [10.244, 2.151, 17.288], [1.266, 1.108, 21.62], [6.357, 10.292, 20.058], [3.64, 2.563, 19.242], [6.521, 10.201, 22.102], [0.093, 6.792, 19.428], [4.581, 0.514, 14.041], [3.108, 10.233, 19.892], [8.271, 2.363, 23.204], [0.406, 0.202, 16.998], [7.988, 9.375, 18.436], [6.525, 1.068, 23.578], [6.56, 2.092, 19.014], [6.625, 4.795, 19.9], [1.285, 10.148, 18.871], [6.256, 7.322, 12.933], [5.546, 4.75, 11.327], [2.583, 9.067, 17.464], [0.176, 1.53, 12.562], [-0.053, 6.321, 14.792], [3.962, 6.663, 13.616], [3.125, 3.298, 15.734], [6.479, 7.6, 19.359]]}, "run_times": ["melt and quench of 2 cells with the learned potential PET-MAD, 64 runs (152 atoms): 1,861 to 4,522 s each on 4 vCPUs (AMD EPYC, Intel Xeon).", "r²SCAN relaxation, 128 runs (152 atoms): 225 to 1,373 s each on 16 vCPUs (AMD EPYC, Intel Xeon).", "HSE06 single point, 4 runs (152 atoms): 377 to 443 s each on 16 vCPUs (AMD EPYC)."]}